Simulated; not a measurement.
{"formula": "HgCd4S5", "space_group": "R3m", "property": "Seebeck coefficient against doping and temperature", "of": {"carriers": "electrons"}, "method": {"name": "Boltzmann equation at a constant relaxation time, on HSE06's bands with spin–orbit coupling, as our own script fitted them to its levels and r²SCAN's", "program": "The DFT code and BoltzTraP2 26.3.1", "known_error": "In our tests on 16 doped crystals with gaps under 1 eV in r²SCAN, it missed 66 measured coefficients by 20 μV/K in the median, and nine in ten by under 70."}, "notes": ["BoltzTraP2 interpolated the bands from 77 k-points that symmetry leaves distinct, and misses further points near the edges by about 2 meV.", "Each mass is that of one parabolic band with as many electrons and the same conductivity or Seebeck coefficient.", "The values without an axis are for grains of all orientations side by side.", "While one sign of carrier conducts, the coefficient depends on how the relaxation time changes with energy, and not on its length. The second set of values has scattering in proportion to the density of states, which in doped crystals missed measurements by more, nearly always falling short, and sometimes had the wrong sign.", "The highest power factor is sought among the dopings of 10¹⁷ to 10²¹ per cm³ that give the coefficient the carriers' own sign, and leave the Fermi level within 0.5 eV of the gap.", "Doping only moves the Fermi level in the static crystal's bands, which is crude at 10²¹ per cm³. Phonon drag and polarons are left out, and whether the crystal can be so doped or so heated isn't calculated.", "The remaining notes are on the crystal's structure and ground state.", "Without spin–orbit coupling, a narrow gap in r²SCAN+rVV10 of a compound of Sb, Te, Hg or Tl can be too wide as well as too narrow."], "caution": "Some of these results are doubtful; see the notes after them.", "structure": {"cell": {"a": 4.144, "c": 50.699}, "sites": [["Hg", "3a", 0, 0, 0], ["Cd", "3a", 0, 0, 0.1997], ["Cd", "3a", 0, 0, 0.3999], ["Cd", "3a", 0, 0, 0.5995], ["Cd", "3a", 0, 0, 0.7999], ["S", "3a", 0, 0, 0.0503], ["S", "3a", 0, 0, 0.2497], ["S", "3a", 0, 0, 0.45], ["S", "3a", 0, 0, 0.6494], ["S", "3a", 0, 0, 0.8499]], "relaxed_in": "r²SCAN+rVV10", "starting_structure": "a calculated one from the Alexandria database"}, "values": {"net_doping_per_cm3": [1e+18, 1e+19, 1e+20, 1e+21], "seebeck_coefficient_microvolt_per_K": {"300 K": [-253, -94, -24, null], "600 K": [-344, -162, -47, null], "900 K": [-400, -211, -69, null]}, "seebeck_coefficient_with_scattering_by_density_of_states_microvolt_per_K": {"300 K": [-203, -57, -3, null], "600 K": [-287, -111, -13, null], "900 K": [-338, -152, -26, null]}, "seebeck_coefficient_by_axis_microvolt_per_K": {"a": {"300 K": [-254, -95, -29, null], "600 K": [-346, -165, -55, null], "900 K": [-404, -216, -78, null]}, "c": {"300 K": [-252, -92, -7, null], "600 K": [-340, -157, -20, null], "900 K": [-389, -198, -34, null]}}, "conductivity_over_relaxation_time_1e18_per_ohm_m_s": {"300 K": [0.18, 1.6, 11, null], "600 K": [0.16, 1.5, 11, null], "900 K": [0.15, 1.4, 10, null]}, "conductivity_over_relaxation_time_by_axis_1e18_per_ohm_m_s": {"a": {"300 K": [0.19, 1.7, 13, null], "600 K": [0.17, 1.6, 12, null], "900 K": [0.16, 1.5, 12, null]}, "c": {"300 K": [0.16, 1.5, 7.9, null], "600 K": [0.14, 1.3, 7.4, null], "900 K": [0.13, 1.2, 6.8, null]}}, "undoped_seebeck_coefficient_microvolt_per_K": {"900 K": -634}, "undoped_seebeck_coefficient_with_scattering_by_density_of_states_microvolt_per_K": {"900 K": -842}, "undoped_seebeck_coefficient_by_axis_microvolt_per_K": {"a": {"900 K": -565}, "c": {"900 K": -836}}, "undoped_conductivity_over_relaxation_time_1e18_per_ohm_m_s": {"900 K": 0.00042}, "undoped_conductivity_over_relaxation_time_by_axis_1e18_per_ohm_m_s": {"a": {"900 K": 0.00047}, "c": {"900 K": 0.00032}}, "undoped_carriers_of_each_sign_per_cm3": {"900 K": 2400000000000000.0}, "fermi_level_above_the_conduction_band_bottom_eV": {"300 K": [0.0, 0.1, 0.4, null], "600 K": [-0.07, 0.08, 0.39, null], "900 K": [-0.17, 0.04, 0.38, null]}, "conductivity_mass_in_electron_masses": {"300 K": [0.16, 0.17, 0.25, null], "600 K": [0.17, 0.18, 0.26, null], "900 K": [0.19, 0.2, 0.27, null]}, "seebeck_mass_in_electron_masses": {"300 K": [0.15, 0.16, 0.17, null], "600 K": [0.16, 0.16, 0.17, null], "900 K": [0.16, 0.16, 0.17, null]}, "highest_power_factor_over_relaxation_time_1e10_W_per_m_K2_s": {"300 K": 1.5, "600 K": 4.1, "900 K": 7.0}, "doping_at_that_power_factor_per_cm3": {"300 K": 5e+18, "600 K": 1e+19, "900 K": 2e+19}, "seebeck_coefficient_at_that_power_factor_microvolt_per_K": {"300 K": -136, "600 K": -139, "900 K": -148}, "gap_of_these_bands_eV": 1.54}, "ground_state": {"method": "r²SCAN+rVV10", "program": "dft", "energy_above_hull_meV_per_atom": 12, "magnetic_order": "none"}, "notes_on_the_results": {"notes": ["The bands are r²SCAN's, corrected by a fit to HSE06's own levels at 34 k-points. Near the edges the fit misses a point that is left out of it by about 4 meV, on average.", "The bands have a gap of 1.54 eV, against a gap of 0.94 eV in r²SCAN with spin–orbit coupling.", "Within 0.3 eV of their bottom, the conduction bands have minima at Γ (one valley).", "The undoped values hang on the gap, and the coefficient above all on the assumption that electrons and holes have the same relaxation time. At 900 K they hold only for a perfect crystal, since a real one's defects can outnumber so few carriers. At 900 K the coefficient can be tens of μV/K off, since the sums count no state over 18 kT from the Fermi level. At 300 and 600 K the gap is too wide for the sums to give them.", "A null Seebeck coefficient at one doping is where the Fermi level would lie over 0.5 eV beyond the gap, which wasn't calculated."]}, "run_times": {"this_property": ["r²SCAN single point, 2 runs (10 atoms): 8 s (49 k-points) and 19 s (196 k-points) on 4 vCPUs (Intel Xeon 6975P-C).", "r²SCAN single point with band energies, 2 runs (10 atoms, 121 k-points): 9 s (bands at 3 k-points) and 16 s (bands at 72 k-points) on 4 vCPUs (AMD EPYC).", "r²SCAN+SOC single point with band energies, 7 runs (10 atoms, 100 k-points): from 10 s (bands at 3 k-points) to 34 s (bands at 38 k-points) on 16 vCPUs (AMD EPYC), summing to 2.5 min.", "Gaussian-process model of a hybrid's correction to the bands, 3 runs: 1 s each on 4 vCPUs (AMD EPYC), summing to 3 s.", "HSE06+SOC single point with band energies, 2 runs (10 atoms, 16 k-points, light settings): 4.4 min (bands at 12 k-points) and 5.0 min (bands at 18 k-points) on 16 vCPUs (AMD EPYC).", "BoltzTraP2, band interpolation and Boltzmann transport (10 atoms, 28 bands, 77 irreducible k-points): 14 s on 4 vCPUs (AMD EPYC).", "BoltzTraP2, band interpolation and search for valleys (10 atoms, 28 bands, 77 irreducible k-points): 13 s on 4 vCPUs (AMD EPYC).", "Together these used 3.3 vCPU-hours."]}}